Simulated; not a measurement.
{"formula": "Sc8C3N", "space_group": "R-3m", "property": "phonon-limited electrical resistivity", "method": {"name": "Harmonic phonons and their coupling to the electrons by linear response in r²SCAN, without spin–orbit coupling, and then the Boltzmann equation, whose result our own script scales to the converged plasma energy", "program": "dft", "known_error": "In our tests it gave 0.35 to 1.6 times the measured resistivities of 37 compounds, and typically 0.85 times."}, "notes": ["The mesh of phonons stands for a supercell 11 Å wide. The electrons' smearing of 0.4 eV, with which the phonons were calculated, can hide a weak charge-density wave. For the sums over the Fermi surface, the phonons and their coupling were interpolated onto a much denser mesh.", "The resistivity that is given without an axis is the inverse of the conductivity's mean over directions, the mean free path is a mean too, and the plasma energy a root mean square.", "In our tests on 20 superconductors, λ in r²SCAN was typically 1.5 times the value inferred from experiment."], "caution": "Some of these results are doubtful; see the notes after them.", "values": {"resistivity_300K_microohm_cm": 29, "resistivity_by_axis_300K_microohm_cm": {"a": 22, "c": 110}, "resistivity_rise_300K_percent_per_K": 0.45, "resistivity_77K_microohm_cm": 2.0, "resistivity_of_8nm_wire_along_best_of_three_axes_300K_microohm_cm": 41, "current_weighted_mean_free_path_300K_nm": 9.9, "drude_lifetime_300K_fs": 32, "electronic_thermal_conductivity_by_wiedemann_franz_300K_W_per_m_K": 25, "plasma_energy_eV": 2.3, "plasma_energy_by_axis_eV": {"a": 2.7, "c": 1.1}, "root_mean_square_fermi_speed_1e6_m_per_s": 0.3, "states_of_both_spins_at_fermi_level_per_eV_per_atom": 0.38, "electron_phonon_coupling_lambda": 0.14, "transport_electron_phonon_coupling": 0.16, "phonon_energy_below_which_half_of_the_transport_coupling_lies_meV": 31, "phonon_energy_below_which_half_of_the_resistivity_at_77K_lies_meV": 25}, "structure": {"cell": {"a": 6.607, "c": 16.362}, "sites": [["Sc", "6c", 0, 0, 0.243], ["Sc", "18h", 0.1661, 0.8339, 0.575], ["C", "9d", 0.5, 0, 0.5], ["N", "3b", 0, 0, 0.5]], "relaxed_in": "r²SCAN", "starting_structure": "a calculated one from the Alexandria database"}, "ground_state": {"method": "r²SCAN", "program": "dft", "energy_above_hull_meV_per_atom": 0, "magnetic_order": "none"}, "notes_on_the_results": {"notes": ["The density of states is averaged over much less than 0.1 eV, and a mean over that range differs from it.", "In μΩ cm, the resistivity is 1207 times the transport coupling, λ_tr, over the square of the plasma energy in eV, times 0.83 for how fully 300 K excites the phonons, and times 0.98 for the rest: the current favours the states that scatter least, and the bands change within kT of the Fermi level. The rise with temperature and the value at 77 K are by Ziman's formula, which at 77 K lay 10 to 80% above the full Boltzmann equation in our tests.", "The wire is a square one along a, the best of three directions at right angles, whose walls scatter every electron diffusely. Wires in other directions may differ: in our two tests on cubic metals, they gave up to 7% more in NiAl, and about twice as much in ReO₃.", "The mean free path isn't scaled to the converged plasma energy, and its convergence with the mesh for the Fermi surface wasn't checked. With an eighth of the points on the mesh for the Fermi surface, the resistivity comes out 2% lower, and changes by up to 2% along single directions, and the wire's differs by 1%. The full mesh's density of states is within 3% of the converged one. The phonons' own mesh wasn't refined. The phonons were calculated directly at none of the wavevectors that would double the primitive cell, so an instability there could be missed."]}, "run_times": {"this_property": ["r²SCAN single point, 2 runs (12 atoms): 9 s (4×4×4 k-mesh) and 24 s (432 k-points) on 4 vCPUs (Intel Xeon).", "r²SCAN relaxation (12 atoms, 6×6×6 k-mesh, 3 steps): 11 s on 16 vCPUs (Intel Xeon).", "r²SCAN DFPT electron–phonon coupling with its ground state, Boltzmann resistivity and Eliashberg equations (12 atoms, 243 k-points, 9-point q-mesh, 4,608-point fine k- and q-mesh): 2.9 h on 60 vCPUs (Intel Xeon).", "Together these used 174 vCPU-hours."]}}